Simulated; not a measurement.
{"what": "the S 2p, Si 2p and O 1s XPS lines at a defect", "defect": "a dangling bond on Si, backed by three Si (a model of the Pb1 centre)", "passivant": "S", "place": "0.7 Å into the Si from interface 2, Si(001) under SiO₂", "stack": "SiO₂ on Si(001)", "series": ["XPS lines: one dangling bond's passivants (at H136, a dangling bond on Si, backed by three Si (a model of the Pb1 centre)) in a stack of SiO₂ on Si(001), by the passivant", "XPS lines: S on the dangling bonds in a stack of SiO₂ on Si(001)"], "model": "The clean cell has 258 atoms and is 12.2 × 12.2 Å in the plane. It repeats 18 Å of Si and 12 Å of amorphous SiO₂, with no vacuum. In the plane the Si has r²SCAN's lattice constant (a = 5.444 Å). The film is one small, fully bonded network of about 2.3 g/cm³, which stands in for the glass. The channel's atoms with one, two and three bonds to O number 2, 6 and 2 at interface 1, and 4, 5 and 2 at interface 2. The cell is one of 48 networks that were annealed by switching bonds under a model of springs, with six H atoms on chosen sorts of site. The learned potential PET-MAD relaxed the lowest, and r²SCAN chose among eight for a low energy, a clean gap, a small field in the channel and a usual density. The cell was aged until 47 anneals and pushes with PET-MAD proposed nothing that r²SCAN put 0.01 eV lower. r²SCAN then relaxed its atoms and its period. A real interface has many local structures, and this is only one.", "method": "XPS binding energies by ΔSCF in VASP 6.6.1, with plane waves to 420 eV and PAW potentials, in the screened hybrid HSE06, the meta-GGA r²SCAN and the GGA PBEsol, each self-consistent. A binding energy is the total energy with one core electron taken from one atom, less the ground state's, with the atoms held. The valence electrons relax about the hole. The hole is spherical and has no spin, and the other core electrons are frozen, so there are no multiplets, spin–orbit splittings, satellites or widths. The structures were relaxed beforehand in our DFT code's HSE06. The runs have the one k-point (¼, ¼, ¼). The electron leaves the cell, and the hole's periodic images are removed by this study's own solution of Komsa and Pasquarello's model, with the layers' calculated optical permittivities. That leaves a lone hole at its nearest interface, with the thick layer on each side going on for ever, and with any layer of under 8.5 Å between them as it is. No layer has free carriers. The defect has the lowest form that a search found near its site, from starts that were built by rule or proposed by learned potentials. It's named as it was built, and its bonds show what it became. Only a few of the added and near atoms have a hole. Most near ones were picked for a bond to an added atom or for the largest change of their potential in our DFT code, so they aren't typical. Each charge has the spin that a search for lower electronic states found in our DFT code, and keeps it with the hole. Of the charges that stayed at the defect, those given are up to three that HSE06 has lowest as the Fermi level crosses the gap of Si, with the one at its top, and the neutral one of a bare O vacancy. None under −4 was tried, and those over +4 only for some impurities and added protons. The defect's own images are removed by that model too, with static permittivities, and its cell is lined up with the clean stack at the far atoms. The PAW files are H, O, S_GW and Si_GW. VASP's warning from BRMIX comes once, as a charged cell's run starts from neutral atoms' densities, and is harmless there. Where mixing didn't settle, a run went on by direct minimisation, and any error from FEXCP is that first try's.", "known_errors": "Against measurements, this study's HSE06 values (r²SCAN's at metals) were off on average by 0.32 eV (28.4%) in 55 shifts of atoms at interfaces or defects (with the right sign in 50 of the 51 of 0.3 eV or more), 0.33 eV (12.1%) in 16 shifts between layers (with the right sign in 16 of the 16 of 0.3 eV or more) and 0.42 eV (42% of a typical shift of 1 eV) in 38 lines counted from another element's or from a metal's Fermi level. Our marks are 25% with nine right signs in ten for each of the first two groups, and 0.5 eV for the third. By those, the first misses. Without GeO₂'s values, whose miss led us to change Ge's PAW file, the first group was 0.29 eV (26.6%) off, and the first misses. 49 more measured values have no calculated one. A measured peak's assignment to a bonding is itself often inferred, and some were measured on another shell, as Ga's and Ge's 3d. Of the shifts in the first two groups, Si's 36 were 0.20 eV (10.8%) off; O's 12 were 0.50 eV (32.1%) off. As a test of the frozen core, HSE06's shifts between gas molecules were set against all-electron ΔSCF in PySCF: S 2p was, on average over 2 shifts, 0.52 eV (7%) too large; Si 2p was, on average over 5 shifts, 0.26 eV (12%) too large; O 1s was, on average over 15 shifts, 0.02 eV (1%) off. In r²SCAN, a cell of twice the area moved six shifts in three clean stacks by up to 0.04 eV (4% of a shift of 1 eV), and a 4 × 4 mesh of k-points by up to 0.01. A shift between two layers includes this model's interface dipole. Its error can only be judged from the band offsets, which have the functional's own error too. In our DFT code's HSE06 its barrier for holes from Si into amorphous SiO₂, as a mean over its interfaces, is 0.74 eV (17%) under the median of 4 laboratories' measurements. Over this study's defects the size checks average 0.02, 0.03 and 0.07 eV at charges 0, ±1 and ±2 (about 9, 3 and 6% of the initial-state changes), though far-reaching forms have none. At ±3 and ±4, where few have one, the correction for the defect's images averages 0.4 eV (25%). No higher charge has one, so those are the least sure. ", "notes": ["An unpaired electron splits the lines of the atoms that it lies on, and the values are of the mean.", "No value is given where it wasn't run, as r²SCAN's hole had drawn electrons into an empty level. That is so in HSE06 for S259 in charge 0 and Si7 in charge 0.", "No value is given where the hole pulls an empty level under the filled ones, and draws electrons into it, which sudden photoemission need not do. That is so in r²SCAN and PBEsol for S259 in charge 0 and Si7 in charge 0."], "conventions": "A shift is positive where the binding energy is higher, and counts from a layer's mean line in the clean stack: Si 2p from that of the Si and O 1s from that of the amorphous SiO₂. A mean line is that of the layer's regular inner atoms, with their mean initial state and the mean screening of up to three of them. A shift's initial-state part is that of the core's Kohn–Sham level in the ground state, and its final-state part is the rest, which comes from how the hole is screened. Each binding energy is calculated as a difference from the same line in a gas, and put on an absolute scale by the measured S 2p₃/₂ at 170.2 eV in H₂S (as given in Jolly, Lawrence Berkeley Laboratory report LBL-2565, 1974), Si 2p at 107.3 eV in SiH₄ (as given in Ozaki, arXiv:1607.05544, 2016) and O 1s at 539.9 eV in H₂O (as given in Huang, J. Chem. Theory Comput., 20, 7990, 2024). A shift uses no measured value. The valence edge of Si is its bulk's, at the layer's middle in the clean stack, in each functional's own bands, and a crystal's includes spin–orbit coupling. Its distance from this cell's last filled level is our DFT code's, with r²SCAN's for PBEsol. A measurement from the Fermi level is higher by that level's height over the edge. An IAO charge is an atom's charge in our DFT code's intrinsic atomic orbitals, in HSE06, without the hole. Atoms keep their numbers in the clean stack. A depth counts from the plane that divides two layers, which an interface's own atoms can lie on either side of. Both interfaces are Si(001) under SiO₂. Added atoms follow the last. A change is an atom's binding energy with the defect, less its own in the clean stack. Places in Å count from the defect's centre, with z across the layers.", "mean_lines_of_the_clean_stack": [{"line": "Si 2p", "layer": "Si", "inner_atoms": 90, "of_which_a_hole_counts_in_the_mean": 1, "shift_eV": "the zero", "Si 2p binding energy from the valence edge of Si, eV": {"HSE06": 99.15, "r²SCAN": 99.29, "PBEsol": 99.62}, "standard_deviation_of_their_initial_state_shifts_in_PBEsol_eV": 0.07, "slope_of_the_layer's_initial_state_shifts_along_z_in_PBEsol_eV_per_nm": 0.03, "part of the line that is screening by the other layers, in the continuum model, eV": 0.02}, {"line": "Si 2p", "layer": "amorphous SiO₂", "inner_atoms": 23, "of_which_a_hole_counts_in_the_mean": 3, "shift_eV": {"HSE06": 4.09, "r²SCAN": 4.21, "PBEsol": 3.82}, "Si 2p binding energy from the valence edge of Si, eV": {"HSE06": 103.24, "r²SCAN": 103.5, "PBEsol": 103.43}, "standard_deviation_of_their_initial_state_shifts_in_PBEsol_eV": 0.13, "slope_of_the_layer's_initial_state_shifts_along_z_in_PBEsol_eV_per_nm": 0.11, "part of the line that is screening by the other layers, in the continuum model, eV": -0.22}, {"line": "O 1s", "layer": "amorphous SiO₂", "inner_atoms": 42, "of_which_a_hole_counts_in_the_mean": 3, "shift_eV": "the zero", "O 1s binding energy from the valence edge of Si, eV": {"HSE06": 532.3, "r²SCAN": 532.63, "PBEsol": 532.79}, "standard_deviation_of_their_initial_state_shifts_in_PBEsol_eV": 0.1, "slope_of_the_layer's_initial_state_shifts_along_z_in_PBEsol_eV_per_nm": 0.11, "part of the line that is screening by the other layers, in the continuum model, eV": -0.22}], "the_same_atoms_in_the_clean_stack": [{"atom": "Si7", "place": "0.7 Å into the Si from interface 2", "bonds_angstrom": {"H136": 1.486, "Si17": 2.349, "Si16": 2.367, "Si8": 2.403}, "iao_charge": -0.01, "Si 2p shift, eV": {"HSE06": 0.21, "r²SCAN": 0.23, "PBEsol": 0.16}, "parts_of_PBEsol's_shift_eV": {"initial_state": -0.18, "final_state": 0.34}}, {"atom": "O257", "place": "0.3 Å into the Si from interface 2", "bonds_angstrom": {"Si4": 1.642, "Si3": 1.647}, "bond_angles_degrees": [152], "iao_charge": -0.9, "O 1s shift, eV": {"HSE06": -1.3, "r²SCAN": -1.3, "PBEsol": -1.28}, "parts_of_PBEsol's_shift_eV": {"initial_state": 0.14, "final_state": -1.42}}], "with_the_defect": [{"charge": "+1", "net_spin_moment_mu_B": 0, "Fermi levels at which our DFT code's HSE06 has it lowest of the charges that stayed at the defect, in eV over the valence edge of Si where that layer comes nearest, in a gap of 1.13 eV": [0.0, 0.11], "place": "at interface 2", "new_bonds_angstrom": {"Si4–S259": 2.15, "Si7–S259": 2.18}, "broken_bonds_angstrom": {"Si4–Si15": 3.58}, "atoms_with_a_hole": [{"atom": "S259", "which": "added", "place": "0.7 Å into the amorphous SiO₂ from interface 2", "bonds_angstrom": {"Si4": 2.154, "Si7": 2.178}, "bond_angles_degrees": [89], "iao_charge": -0.37, "S 2p₃/₂ binding energy from the valence edge of Si, eV": {"HSE06": 161.62, "r²SCAN": 161.8, "PBEsol": 161.99}}, {"atom": "Si7", "which": "bonded to the added S", "place": "0.8 Å into the Si from interface 2", "bonds_angstrom": {"S259": 2.178, "Si17": 2.335, "Si16": 2.383, "Si8": 2.411}, "iao_charge": 0.11, "Si 2p shift, eV": {"HSE06": 0.89, "r²SCAN": 0.83, "PBEsol": 0.72}, "parts_of_PBEsol's_shift_eV": {"initial_state": 0.62, "final_state": 0.1}, "change_eV": {"HSE06": 0.68, "r²SCAN": 0.6, "PBEsol": 0.55}, "parts_of_PBEsol's_change_eV": {"initial_state": 0.8, "final_state": -0.25}}, {"atom": "O257", "which": "3.7 Å from the defect's centre", "place": "0.4 Å into the Si from interface 2", "bonds_angstrom": {"Si4": 1.642, "Si3": 1.664}, "bond_angles_degrees": [144], "iao_charge": -0.89, "O 1s shift, eV": {"HSE06": -0.83, "r²SCAN": -0.97, "PBEsol": -1.01}, "parts_of_PBEsol's_shift_eV": {"initial_state": 0.61, "final_state": -1.62}, "change_eV": {"HSE06": 0.47, "r²SCAN": 0.33, "PBEsol": 0.27}, "parts_of_PBEsol's_change_eV": {"initial_state": 0.48, "final_state": -0.21}}], "near_atoms_angstrom": {"Si7": [0.74, -0.29, 0.75], "S259": [-0.74, 0.29, -0.75], "Si4": [-0.91, 2.21, 0.22], "Si17": [-0.17, 1.29, 2.21], "Si8": [3.0, 0.28, 0.13], "Si16": [0.8, -2.39, 1.88], "O191": [1.46, -0.37, -3.05], "O205": [1.35, 2.17, -2.28], "O217": [-0.1, 3.41, -0.56], "O235": [3.25, 0.63, -1.43], "O257": [-2.47, 2.67, 0.4], "Si160": [2.31, 0.96, -2.7], "O204": [-3.08, -1.85, -1.04], "O215": [-1.23, -2.18, -2.98], "O134": [3.53, 1.49, 1.05], "Si143": [-2.73, -1.71, -2.62], "O135": [4.03, -0.9, 0.49], "O240": [-2.77, -0.18, -3.13], "Si27": [2.66, -1.89, 3.3]}, "PBEsol's initial-state changes of the near atoms' lines, with no hole, eV": {"Si7 2p": 0.8, "Si4 2p": 0.61, "Si17 2p": 0.12, "Si8 2p": 0.22, "Si16 2p": 0.39, "O191 1s": 0.14, "O205 1s": 0.09, "O217 1s": 0.33, "O235 1s": 0.2, "O257 1s": 0.48, "Si160 2p": 0.13, "O204 1s": 0.16, "O215 1s": 0.13, "O134 1s": 0.24, "Si143 2p": 0.14, "O135 1s": 0.19, "O240 1s": 0.13, "Si27 2p": 0.32}}, {"charge": "0", "net_spin_moment_mu_B": 1, "hirshfeld_spins_in_dft's_HSE06": {"Si7": 0.17, "Si17": 0.11, "Si28": 0.14, "S259": 0.31}, "Fermi levels at which our DFT code's HSE06 has it lowest of the charges that stayed at the defect, in eV over the valence edge of Si where that layer comes nearest, in a gap of 1.13 eV": [0.11, 0.62], "place": "0.3 Å into the Si from interface 2", "new_bonds_angstrom": {"Si7–S259": 2.08, "Si17–S259": 2.43}, "atoms_with_a_hole": [{"atom": "S259", "which": "added", "place": "0.2 Å into the amorphous SiO₂ from interface 2", "bonds_angstrom": {"Si7": 2.08, "Si17": 2.425}, "bond_angles_degrees": [64], "iao_charge": -0.36}, {"atom": "Si7", "which": "bonded to the added S", "place": "0.8 Å into the Si from interface 2", "bonds_angstrom": {"S259": 2.08, "Si16": 2.332, "Si8": 2.393, "Si17": 2.399}, "iao_charge": 0.13}, {"atom": "O257", "which": "3.9 Å from the defect's centre", "place": "0.3 Å into the Si from interface 2", "bonds_angstrom": {"Si4": 1.641, "Si3": 1.645}, "bond_angles_degrees": [153], "iao_charge": -0.9, "O 1s shift, eV": {"HSE06": -1.38, "r²SCAN": -1.38, "PBEsol": -1.35}, "parts_of_PBEsol's_shift_eV": {"initial_state": 0.09, "final_state": -1.44}, "change_eV": {"HSE06": -0.08, "r²SCAN": -0.08, "PBEsol": -0.07}, "parts_of_PBEsol's_change_eV": {"initial_state": -0.05, "final_state": -0.02}}], "near_atoms_angstrom": {"Si7": [0.84, -0.32, 0.51], "S259": [-0.84, 0.32, -0.52], "Si17": [-0.42, 1.39, 1.62], "Si16": [0.77, -2.31, 1.74], "Si8": [3.02, 0.44, -0.14], "O205": [1.18, 2.29, -2.34], "O191": [1.31, -0.2, -3.22], "Si4": [-1.17, 3.29, 0.44], "O235": [3.2, 0.77, -1.71], "O209": [1.99, -2.47, -2.01], "O204": [-3.23, -1.65, -1.29], "O257": [-2.67, 2.83, -0.02], "O217": [-0.24, 3.82, -0.82], "O134": [3.48, 1.7, 0.73], "Si28": [1.34, 2.01, 3.15], "O215": [-1.36, -2.0, -3.21], "O135": [4.09, -0.69, 0.24], "Si27": [2.62, -1.74, 3.09], "O240": [-2.88, 0.02, -3.36]}, "PBEsol's initial-state changes of the near atoms' lines, with no hole, eV": {"Si7 2p": 0.49, "Si17 2p": 0.46, "Si16 2p": 0.01, "Si8 2p": 0.05, "O205 1s": -0.1, "O191 1s": -0.02, "Si4 2p": -0.01, "O235 1s": 0.08, "O209 1s": 0.03, "O204 1s": -0.12, "O257 1s": -0.05, "O217 1s": -0.01, "O134 1s": 0.06, "Si28 2p": 0.13, "O215 1s": -0.06, "O135 1s": 0.07, "Si27 2p": 0.02, "O240 1s": -0.06}}, {"charge": "−1", "net_spin_moment_mu_B": 0, "Fermi levels at which our DFT code's HSE06 has it lowest of the charges that stayed at the defect, in eV over the valence edge of Si where that layer comes nearest, in a gap of 1.13 eV": [0.62, 1.13], "place": "at interface 2", "new_bonds_angstrom": {"Si7–S259": 2.05}, "atoms_with_a_hole": [{"atom": "S259", "which": "added", "place": "0.6 Å into the amorphous SiO₂ from interface 2", "bonds_angstrom": {"Si7": 2.047}, "iao_charge": -0.66, "S 2p₃/₂ binding energy from the valence edge of Si, eV": {"HSE06": 158.78, "r²SCAN": 159.11, "PBEsol": 159.54}}, {"atom": "Si7", "which": "bonded to the added S", "place": "0.7 Å into the Si from interface 2", "bonds_angstrom": {"S259": 2.047, "Si17": 2.304, "Si16": 2.371, "Si8": 2.41}, "iao_charge": 0.16, "Si 2p shift, eV": {"HSE06": -0.48, "r²SCAN": -0.43, "PBEsol": -0.41}, "parts_of_PBEsol's_shift_eV": {"initial_state": -0.66, "final_state": 0.25}, "change_eV": {"HSE06": -0.69, "r²SCAN": -0.66, "PBEsol": -0.57}, "parts_of_PBEsol's_change_eV": {"initial_state": -0.48, "final_state": -0.09}}, {"atom": "O257", "which": "3.8 Å from the defect's centre", "place": "0.3 Å into the Si from interface 2", "bonds_angstrom": {"Si3": 1.636, "Si4": 1.641}, "bond_angles_degrees": [154], "iao_charge": -0.9, "O 1s shift, eV": {"HSE06": -1.84, "r²SCAN": -1.81, "PBEsol": -1.74}, "parts_of_PBEsol's_shift_eV": {"initial_state": -0.32, "final_state": -1.42}, "change_eV": {"HSE06": -0.54, "r²SCAN": -0.51, "PBEsol": -0.46}, "parts_of_PBEsol's_change_eV": {"initial_state": -0.46, "final_state": 0.0}}], "near_atoms_angstrom": {"Si7": [0.76, -0.17, 0.66], "S259": [-0.76, 0.16, -0.66], "Si17": [-0.1, 1.47, 2.03], "Si16": [0.92, -2.17, 1.92], "Si8": [3.03, 0.45, 0.14], "Si4": [-0.93, 3.23, 0.7], "O191": [1.53, -0.16, -3.08], "O205": [1.38, 2.35, -2.17], "O235": [3.32, 0.8, -1.43], "O204": [-3.12, -1.7, -1.09], "O209": [2.19, -2.42, -1.79], "O257": [-2.47, 2.86, 0.26], "O215": [-1.17, -2.03, -2.99], "O217": [-0.02, 3.81, -0.56], "Si143": [-2.65, -1.5, -2.61], "O134": [3.55, 1.69, 1.03], "O240": [-2.69, 0.01, -3.16], "O135": [4.13, -0.68, 0.51], "Si27": [2.75, -1.67, 3.33]}, "PBEsol's initial-state changes of the near atoms' lines, with no hole, eV": {"Si7 2p": -0.48, "Si17 2p": -0.61, "Si16 2p": -0.46, "Si8 2p": -0.47, "Si4 2p": -0.39, "O191 1s": -0.47, "O205 1s": -0.52, "O235 1s": -0.43, "O204 1s": -0.55, "O209 1s": -0.35, "O257 1s": -0.46, "O215 1s": -0.48, "O217 1s": -0.41, "Si143 2p": -0.4, "O134 1s": -0.37, "O240 1s": -0.43, "O135 1s": -0.39, "Si27 2p": -0.29}}], "agreement_of_the_functionals_on_the_changes": {"margin": 0.1, "all methods": {"on_each_atom's_sign": {"agree": 4, "disagree": 0, "too_close_to_tell": 1}, "on_each_pair's_order": {"agree": 10, "disagree": 0}}, "r²SCAN against HSE06": {"on_each_atom's_sign": {"agree": 4, "disagree": 0, "too_close_to_tell": 1}, "on_each_pair's_order": {"agree": 10, "disagree": 0}, "mean_difference": -0.032, "mean_absolute_difference_as_percent_of_the_mean_size": 11.4, "mean_absolute_difference_in_changes_between_atoms_as_percent_of_their_mean_size": 12.0}, "PBEsol against HSE06": {"on_each_atom's_sign": {"agree": 4, "disagree": 0, "too_close_to_tell": 1}, "on_each_pair's_order": {"agree": 10, "disagree": 0}, "mean_difference": -0.024, "mean_absolute_difference_as_percent_of_the_mean_size": 22.0, "mean_absolute_difference_in_changes_between_atoms_as_percent_of_their_mean_size": 22.7}}, "median minutes for one hole on 32 CPUs, with each functional starting from the last one's orbitals": {"PBEsol": 4.8, "r²SCAN": 6.1, "HSE06": 21.8}, "run_times": ["single points of the ground state in VASP, in PBEsol, then r²SCAN, then HSE06, 4 runs (258 atoms): 2,171 to 3,769 s each on 32 vCPUs (AMD EPYC, Intel Xeon).", "single points with a core hole in VASP, in PBEsol, then r²SCAN, then HSE06, 16 runs (258 atoms): 1,548 to 2,941 s each on 32 vCPUs (AMD EPYC, Intel Xeon).", "single points with a core hole in VASP, in PBEsol, then r²SCAN, 2 runs (258 atoms): 1,494 to 1,538 s each on 32 vCPUs (AMD EPYC)."]}